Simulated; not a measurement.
{"formula": "Tl2PuBrCl4", "space_group": "R-3m", "property": "band gap", "method": {"name": "HSE06, without phonons or spin–orbit coupling", "program": "dft", "known_error": "We have no test on such magnets, and in our tests on four magnetic dioxides of actinides HSE06 missed the measured gap by 0.3 eV on average."}, "notes": ["Whether the gap is direct is judged in the zone of the magnetic cell, which is twice as large as the crystal's primitive cell and folds its bands.", "Spin–orbit coupling, which is left out, may narrow this gap.", "In our tests on 202 insulators with thallium, it took 0.15 eV off the gap in the median, and up to 1.0.", "HSE06 with spin–orbit coupling isn't set up here for magnets.", "The remaining notes are on the crystal's structure and ground state.", "A partly filled 5f shell has several states in r²SCAN, and a calculation can end in one that is up to 0.1 eV per atom above the lowest, with another gap and another ranking of the magnetic orders.", "r²SCAN puts the filled 5f levels of plutonium too high and the empty ones too low, so the real gap may be much wider than r²SCAN's, as it was by 1.5 to 2 eV in our tests of three dioxides.", "r²SCAN+rVV10 can choose the wrong magnetic order, or give one to a crystal that really has none."], "caution": "The crystal's structure or ground state is in some doubt; see the notes after the results.", "values": {"band_gap_eV": 2.87, "gap_type": "indirect", "least_direct_gap_eV": 2.9, "band_gap_with_spin_orbit_eV": null}, "structure": {"cell": {"a": 4.891, "c": 35.386}, "sites": [["Tl", "6c", 0, 0, 0.2161], ["Pu", "3a", 0, 0, 0], ["Br", "3b", 0, 0, 0.5], ["Cl", "6c", 0, 0, 0.0765], ["Cl", "6c", 0, 0, 0.3532]], "relaxed_in": "r²SCAN+rVV10", "starting_structure": "a calculated one from the Alexandria database"}, "ground_state": {"method": "r²SCAN+rVV10", "program": "dft", "energy_above_hull_meV_per_atom": 59, "band_gap_eV": 0.93, "magnetic_order": "antiferromagnetic", "kind_of_order_is_decided_in_this_method": false}, "notes_on_the_results": {"notes": ["The remaining notes are on the crystal's structure and ground state.", "The crystal's relaxation began in space group C2/m with 8 atoms in the primitive cell, and ended within 0.03 Å of the higher symmetry of space group R-3m.", "The crystal's strongest bonds, judged by their lengths, formed layers before its relaxation, and now form a three-dimensional network.", "The ground state's moments on plutonium are the spins alone, without the orbital moments that spin–orbit coupling brings. The real moments on plutonium, and their order, may be quite different, or they may vanish."]}, "run_times": {"this_property": ["HSE06 single point with band energies (16 atoms, 25 k-points, bands at 7 k-points, spin-polarised): 15 min on 16 vCPUs (Intel Xeon).", "HSE06 single point with band energies (16 atoms, 25 k-points, bands at 7 k-points, spin-polarised): 3.5 min on 32 vCPUs (Intel Xeon).", "PBEsol+U single point, 2 runs (16 atoms, 9 k-points, spin-polarised): 15 to 18 s each on 4 vCPUs (Intel Xeon).", "PBEsol+U search for the lowest filling of the orbitals (16 atoms, 9 k-points, spin-polarised, light settings): 1.8 min on 4 vCPUs (Intel Xeon).", "Together these used 6.0 vCPU-hours."]}}